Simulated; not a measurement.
{"formula": "Cu2O(SO4)", "space_group": "Pnnm", "property": "magnetic ground state among collinear orders", "method": {"name": "r²SCAN+U (U = 3 eV on Cu)", "program": "dft", "known_error": "It can choose the wrong order, or give one to a crystal that really has none, and on three antiferromagnets of divalent Cu in our tests, r²SCAN with a U made the strongest coupling 1.3 to 1.9 times the measured one. Its competing phases and elements may have used any of our builds. Put on one zero, their energies agreed within 0.13 meV per atom in nine of ten, but about one magnetic run in fifty ended in another state."}, "notes": ["The moments are spins alone, and a site's is that within a sphere whose radius is about 0.4 of its atom's shortest bond.", "A label such as Cu1 counts that element's sites, in the structure's order.", "In our tests on ten oxides and oxychlorides of divalent Cu, the gap in r²SCAN with a U missed measured ones by 0.4 eV on average, and was from 1.0 too narrow to 0.4 too wide."], "caution": "Some of these results are doubtful; see the notes after them.", "values": {"magnetic_order": "antiferromagnetic", "kind_of_order_is_decided_in_this_method": true, "net_moment_μB_per_formula_unit": 0.0, "site_moments_μB": {"Cu1": [0.63, -0.63], "Cu2": [0.62, -0.62], "O1": [0.07, -0.07]}, "list_of_orders": [{"order": "the ground state's order (spins opposed in none of the Cu1–Cu1 pairs at 2.77 Å, all at 3.16 Å, all of the Cu2–Cu2 pairs at 3.21 Å, all of the Cu1–Cu2 pairs at 3.23 Å and half at 3.88 Å)", "energy_meV_per_magnetic_atom": -30}, {"order": "spins opposed in none of the Cu1–Cu1 pairs at 2.77 Å, all at 3.16 Å, none of the Cu2–Cu2 pairs at 3.21 Å, all of the Cu1–Cu2 pairs at 3.23 Å and half at 3.88 Å", "energy_meV_per_magnetic_atom": -29}, {"order": "spins opposed in none of the Cu1–Cu1 pairs at 2.77 Å, none at 3.16 Å, all of the Cu2–Cu2 pairs at 3.21 Å, all of the Cu1–Cu2 pairs at 3.23 Å and half at 3.88 Å", "energy_meV_per_magnetic_atom": -26}, {"order": "spins opposed in all of the Cu1–Cu1 pairs at 2.77 Å, all at 3.16 Å, all of the Cu2–Cu2 pairs at 3.21 Å, half of the Cu1–Cu2 pairs at 3.23 Å and half at 3.88 Å", "energy_meV_per_magnetic_atom": -9.1}, {"order": "parallel spins", "energy_meV_per_magnetic_atom": 0}]}, "measured": ["Measured on CuS0.5O2.5 (alloy, C2/m): saturation moment per atom 0.0575 μB (along b, 1.5 K, neutron diffraction)."], "structure": {"cell": {"a": 8.074, "b": 8.635, "c": 5.907}, "sites": [["Cu", "4e", 0, 0, 0.2333], ["Cu", "4g", 0.3434, 0.1226, 0], ["S", "4g", 0.2823, 0.7452, 0], ["O", "4g", 0.1226, 0.0893, 0], ["O", "4g", 0.3762, 0.5938, 0], ["O", "4g", 0.4088, 0.8734, 0], ["O", "8h", 0.1806, 0.7551, 0.2042]], "relaxed_in": "r²SCAN+U (U = 3 eV on Cu)", "starting_structure": "a calculated one from the Alexandria database"}, "ground_state": {"method": "r²SCAN+U", "program": "dft", "energy_above_hull_meV_per_atom": 64}, "notes_on_the_results": {"notes": ["By their coarse meshes of k-points, the list's energies can be several meV off.", "Another structure of this formula, a measured one (COD 9009694) in space group C2/m, lies 53 meV per atom below the crystal.", "Spins are parallel out to 2.76 Å, and opposed in all of the Cu1–Cu1 pairs at 3.15 Å and in all of the Cu1–Cu2 pairs at 3.27 Å.", "This is the lowest state found from 45 collinear starts. The list's distances and energies, per Cu, are from rougher runs with fewer k-points, on the structure relaxed from parallel spins. With the two compared states relaxed and with the full k-points, this state lies 48 meV per Cu below parallel spins. The list leaves out further states, from −26 up.", "The electrons with a U may settle in several states, and this is the lowest that a search found in this cell."]}}